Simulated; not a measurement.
{"formula": "Ru2Sb3Te", "space_group": "Pm", "property": "relaxed structure and formation energy", "method": {"name": "r²SCAN", "program": "dft", "known_error": "On compounds other than oxides and halides in our tests, it missed measured formation enthalpies by 0.06 eV per atom and volumes by 1.6% on average. Its competing phases and elements may have used any of our builds. Put on one zero, their energies agreed within 0.13 meV per atom in nine of ten, but about one magnetic run in fifty ended in another state."}, "notes": ["A learned potential took the relaxation's first steps, and DFT finished it. No distortion of lower symmetry was looked for, except any that an order of spins or orbitals brings, so the crystal may be unstable against one.", "The values with spin–orbit coupling rest on a further run, with no atom moved and the spins started along c. All the others leave it out.", "The hull is built from a list of measured and predicted phases of these elements, in the same method. Most of those were relaxed by a learned potential and then loosely by DFT, which in a few left the potential's cell as it was.", "In our tests the cohesive energies of 22 transition metals missed by 0.4 eV per atom on average, and a compound carries its elements' errors in proportion.", "The states at the Fermi level are averaged over about 0.1 eV.", "A label such as Ru1 counts that element's sites, in the structure's order.", "The formation energy is relative to hcp Ru, rhombohedral Sb and trigonal Te.", "Our list of phases has no other structure of this formula, so none was compared.", "The magnetic orders were compared without spin–orbit coupling, which is strong on Ru, and can change which is lowest.", "r²SCAN can give a metal moments that are too large, or that the real one lacks, and can choose the wrong order."], "caution": "Some of these results are doubtful; see the notes after them.", "values": {"formation_energy_eV_per_atom": -0.275, "energy_above_hull_meV_per_atom": 58, "cohesive_energy_eV_per_atom": 4.02, "band_gap_eV": 0.0, "states_at_fermi_level_per_eV_per_atom": 0.19, "unenhanced_sommerfeld_coefficient_mJ_per_K2_per_mol_of_atoms": 0.45, "density_g_per_cm3": 8.72, "volume_Å3_per_atom": 22.07, "magnetic_order": "antiferromagnetic", "kind_of_order_is_decided_in_this_method": false, "net_moment_μB_per_formula_unit": 0.0, "formation_energy_with_spin_orbit_eV_per_atom": -0.269, "band_gap_with_spin_orbit_eV": 0.0, "states_at_fermi_level_with_spin_orbit_per_eV_per_atom": 0.2, "dimensions_of_bonding": 3, "is_polar": true, "nearest_neighbours_Å": {"Ru–Sb": 2.61, "Ru–Te": 2.64}, "neighbours": {"Ru1": "2 Te at 2.64 Å and 4 Sb (1 at 2.65 and 3 at 2.66 Å)", "Ru2": "5 Sb (1 at 2.61, 2 at 2.66 and 2 at 2.67 Å) and 1 Te at 2.64 Å", "Sb1": "3 Ru at 2.66 Å and 1 Sb at 2.86 Å", "Sb2": "3 Ru (1 at 2.65 and 2 at 2.67 Å) and 1 Sb at 2.86 Å", "Sb3": "3 Ru (1 at 2.61 and 2 at 2.66 Å) and 1 Te at 2.95 Å [1 more Te at 4.07 Å]", "Te": "3 Ru at 2.64 Å and 1 Sb at 2.95 Å"}, "shortest_distances_of_other_pairs_Å": {"Ru–Ru": 3.39}, "lowest_mixture_of_other_formulas": [{"formula": "RuSb2", "space_group": "Pnnm", "share_of_atoms": 0.5, "formation_energy_eV_per_atom": -0.286, "structure_is_from": "the Materials Project"}, {"formula": "RuSbTe", "space_group": "P2_1/c", "share_of_atoms": 0.5, "formation_energy_eV_per_atom": -0.379, "structure_is_from": "our own calculations"}], "energy_above_that_mixture_meV_per_atom": 58}, "structure": {"cell": {"a": 5.854, "b": 3.392, "c": 6.666, "beta": 90.49}, "sites": [["Ru", "1a", 0, 0, 0], ["Ru", "1b", 0.4957, 0.5, 0.4971], ["Sb", "1a", 0.1851, 0, 0.6374], ["Sb", "1a", 0.8096, 0, 0.359], ["Sb", "1b", 0.6944, 0.5, 0.8491], ["Te", "1b", 0.3113, 0.5, 0.134]], "relaxed_in": "r²SCAN", "before_relaxation": {"source": "a calculated one from the Open Quantum Materials Database", "space_group": "Pm", "cell": {"a": 5.901, "b": 3.38, "c": 6.679, "beta": 90.5}, "sites": [["Ru", "1a", 0, 0, 0], ["Ru", "1b", 0.495, 0.5, 0.4966], ["Sb", "1a", 0.1846, 0, 0.6392], ["Sb", "1a", 0.8092, 0, 0.3572], ["Sb", "1b", 0.6953, 0.5, 0.8473], ["Te", "1b", 0.3115, 0.5, 0.1347]]}}, "notes_on_the_results": {"notes": ["The magnetic order is undecided, since the lowest states are too close to rank with confidence.", "Its electrons could fill whole bands, but these overlap the next by at least 1.71 eV."]}, "run_times": {"relaxation_and_ground_state": ["The learned potential PET-MAD, first guess at the structure, which DFT may not use (6 atoms): 20 s on 4 vCPUs (AMD EPYC).", "r²SCAN single point, 7 runs (6 atoms): from 13 s (72 k-points, spin-polarised) to 30 s (360 k-points, spin-polarised, light settings) on 4 vCPUs (AMD EPYC), summing to 2.7 min.", "r²SCAN single point, 17 runs (spin-polarised): from 11 s (12 atoms, 160 k-points, light settings) to 8.4 min (24 atoms, 96 k-points, light settings) on 16 vCPUs (AMD EPYC), summing to 14 min.", "r²SCAN relaxation, 4 runs (spin-polarised): from 22 s (6 atoms, 288 k-points, 8 steps) to 75 s (12 atoms, 360 k-points, 5 steps) on 16 vCPUs (AMD EPYC), summing to 3.6 min.", "r²SCAN single point with band energies (12 atoms, 360 k-points, bands at 236 k-points, spin-polarised): 63 s on 16 vCPUs (AMD EPYC).", "r²SCAN single point with density of states (12 atoms, 72 k-points, 576-point k-mesh for the density of states, spin-polarised): 34 s on 16 vCPUs (AMD EPYC).", "r²SCAN+SOC single point with density of states (12 atoms, 72 k-points, 576-point k-mesh for the density of states): 70 s on 16 vCPUs (AMD EPYC).", "Together these used 5.5 vCPU-hours."]}}